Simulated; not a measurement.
{"fragment": "NH2NH", "formula": "H3N2", "covered_by": "(EtCp)*, 3 in the cell, or 1.7 a nm²", "abbreviations": {"EtCp": "ethylcyclopentadienyl, C7H9"}, "face": "Rh(211)", "about": "Part of a network of reactions for the thermal atomic layer deposition of Rh on itself. The slab was cut from the crystal at rev-vdW-DF2's lattice (a = 3.811 Å), and is 8.4 Å thick, with its lowest 50% of atoms held. It has (111) terraces three atoms wide, between (100) steps. In rev-vdW-DF2's tests of this slab with Cl, CO and an adatom, a finer k-mesh than the energies' moved an energy of adsorption by up to 0.02 eV (1.3%), a wider cell (where the site was the same) by 0.006 eV (0.4%), and more held layers by 0.03 eV (1.7%), where the percentages are of those energies' mean size. The clean slab has no moment in rev-vdW-DF2, but r²SCAN+rVV10 has a magnetic state that is 2 meV an atom lower, which isn't used.", "method": "Plane-wave PAW DFT in our DFT code. rev-vdW-DF2 made the structures and vibrations, from starts that learned potentials proposed, and r²SCAN+rVV10, optB88-vdW and RPBE are single points on those structures. optB88-vdW is close kin to rev-vdW-DF2, so their agreement shows little. RPBE has no dispersion, so it binds large fragments too weakly, to the slab and to each other. A star marks what is adsorbed. Energies are electronic, with no zero-point energy unless they say so. PET-MAD ran with D3 dispersion. The slab is Rh120, with its lowest 60 atoms held, in a cell of 1.78 nm² by 25 Å, with a dipole correction. Its k-mesh is 2×2 shifted for structures and 2×2 shifted for energies, which are extrapolated from a Gaussian smearing of 0.2 eV. Each energy had a search for lower electronic states. rev-vdW-DF2's also tested for a magnet, and the other methods have spin only where it found one. In a bond or a structure the slab's atoms are marked (s) and the layer's (l), and z is from the slab's highest atom under the layer alone. Atoms count as bonded within 1.22 times the sum of their covalent radii plus 0.1 Å, and hollows of different stacking aren't told apart. Wavenumbers are with the slab held still, so by the reduced mass the stretch of a bond to one of its atoms is too low, by up to about half where that atom is much the lighter. The layer is held still too, so the stretch of a heavy atom's bond to one of its light atoms can be several times too low. The layer's copies are spectators, and whatever the equation names is added to them. Every structure has that same count, which stay whole on the slab but are arranged anew, and its energy is taken against the layer alone, as its own search arranged it, which needn't be the lowest way. What is added can squeeze the spectators into the rest of a small cell, which can cost more than on a wide face at this coverage. Only a metal atom that is added, bare or in a complex, may bond to spectators, and not if one of its ligands is their like. Any other bond to one counts as another species, and so as another step. Whether such a layer would form, or last at a process's temperature, isn't tested here.", "the_layer_alone_in_rev-vdW-DF2": {"copies_by_their_bonds": {"C to 1 Rh (×5)": 3}}, "known_errors": ["Against 9 binding energies of H, O and small molecules on Ru, Rh and Ir, derived from measurements, the mean absolute error was 0.33 eV (29% of the mean size) in rev-vdW-DF2, 0.49 (43%) in r²SCAN+rVV10, 0.33 (29%) in optB88-vdW and 0.29 (25%) in RPBE. In rev-vdW-DF2, all of them were too strong. RPBE's error is mostly that of NH₃ and two alkanes, which it binds too weakly or not at all. In rev-vdW-DF2, 7 differences between them of over 0.2 eV (0.61 on average) were 25% off, and 100% had the right sign. So rev-vdW-DF2 missed our pass mark (0.2 eV and 25%, with differences under 50% off and 85% right in sign). Trends between faces are barely tested. No measured case had a halogen, a precursor or a large ligand, or was on Mo or a compound.", "That check is of clean faces. Among spectators only two values were checked, water's binding among O on Ru and CO's barrier to burning among O on Rh (with 0.44 of a layer, against the measured 0.5), and the mean absolute error was 0.18 eV (20% of the mean size) in rev-vdW-DF2, 0.33 (37%) in r²SCAN+rVV10, 0.18 (21%) in optB88-vdW and 0.27 (30%) in RPBE. These are too few for a pass.", "A lower arrangement may exist. A fragment that is no step's reactant has seldom had such a start.", "Of 161 random states and tops on covered faces, a search twice as long from another seed found one lower by over 0.1 eV for 29 (18%), by 1.12 eV at most, and only a higher one for 25. It found one for 1 of the 2 that had none.", "In 14 random cases with no spin in the narrower cells, VASP's r²SCAN+rVV10 gave the saddles' heights over their two ends within 0.008 eV of this program's on average (1.0% of their mean size), and 0.04 eV at worst."], "search": "The learned potential PET-MAD relaxed 66 starts, and then 32 changes to the lowest. Another learned potential relaxed the lowest again. DFT relaxed 4 of the proposed structures.", "reaction": "2 NH3(g) → NH2NH* + 1.5 H2(g)", "its_energy_eV": {"covered": {"rev-vdW-DF2": 0.57, "r²SCAN+rVV10": 0.6, "optB88-vdW": 0.52, "RPBE": 1.41, "range": "0.89 eV, 115% of their mean size (0.08 eV without RPBE)", "signs": "agree"}, "clean": {"rev-vdW-DF2": 0.3, "r²SCAN+rVV10": 0.29, "optB88-vdW": 0.32, "RPBE": 1.3}}, "rise_from_the_clean_face_eV": {"rev-vdW-DF2": 0.26, "r²SCAN+rVV10": 0.31, "optB88-vdW": 0.2, "RPBE": 0.11, "range": "0.20 eV, 91% of their mean size (0.11 eV without RPBE)", "signs": "agree"}, "in_rev-vdW-DF2": {"bonded": "N to 2 Rh", "bonded_on_the_clean_face": "N to 2 Rh; N to 1 Rh", "bonds_to_the_slab_Å": {"N1–Rh(s)": [2.05, 2.05]}, "own_bonds_Å": {"N1–H2": 1.03, "N1–N3": 1.43, "N3–H4": 1.03, "N3–H5": 1.03}, "bader_charge_e": -0.2, "bader_charges_e": {"N1": -0.63, "H2": 0.37, "N3": -0.64, "H4": 0.36, "H5": 0.34}, "work_function_eV": {"the_layer_alone": 3.95, "with_it": 3.84}, "wavenumbers_cm-1": "74 133 234 262 384 449 701 844 1074 1177 1383 1580 3217 3327 3354", "to_the_nearest_spectators_Å": ["N3–H(l) 3.08", "H5–H(l) 3.37", "H5–H(l) 3.72"], "structure_Å": "N1 0.00 0.00 1.49; H2 -0.67 -0.16 2.25; N3 1.28 0.25 2.08; H4 1.94 0.34 1.30; H5 1.25 1.17 2.55; Rh(s) -0.70 1.21 -0.01; Rh(s) -0.15 -1.39 -0.01; H(l) 3.51 -1.85 1.83; H(l) -0.45 4.08 2.62; H(l) 1.87 4.71 1.59"}, "notes": ["Some of the clean face's values are from a cell of another width."], "run_times": ["a search for a fragment's layers with the learned potential PET-MAD (280 atoms): 9,642 s on 16 vCPUs (AMD EPYC).", "anneals by molecular dynamics, and relaxations with a learned potential, and not DFT (168 atoms): 119 s on one shared H100.", "relaxations with a learned potential, and not DFT, 2 runs (168 to 173 atoms): 2 s each on one shared H100.", "rev-vdW-DF2 relaxation of a slab in our DFT code, 8 runs (168 to 173 atoms): 363 to 837 s each on 16 vCPUs (AMD EPYC, Intel Xeon).", "rev-vdW-DF2 single point on a slab in our DFT code, with a search for lower electronic states, 4 runs (168 to 173 atoms): 90 to 859 s each on 16 vCPUs (AMD EPYC).", "a search for a fragment's poses with the learned potential PET-MAD (125 atoms): 307 s on 16 vCPUs (AMD EPYC).", "a search for a fragment's poses among spectators with the learned potential PET-MAD (173 atoms): 1,010 s on 16 vCPUs (Intel Xeon).", "r²SCAN+rVV10 single point on a slab in our DFT code, with a search for lower electronic states, 2 runs (168 to 173 atoms): 410 to 1,565 s each on 16 vCPUs (Intel Xeon).", "optB88-vdW single point on a slab in our DFT code, with a search for lower electronic states, 2 runs (168 to 173 atoms): 128 to 224 s each on 16 vCPUs (Intel Xeon).", "RPBE single point on a slab in our DFT code, with a search for lower electronic states, 2 runs (168 to 173 atoms): 71 to 163 s each on 16 vCPUs (AMD EPYC, Intel Xeon).", "rev-vdW-DF2 force constants of an adsorbate by finite differences in our DFT code (173 atoms): 1,534 s on 16 vCPUs (AMD EPYC)."]}